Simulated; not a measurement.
{"property": "binding of a point defect to a dislocation", "host": "AlP", "host_structure": "zinc-blende", "dislocation": "30° Shockley partial", "burgers_vector": "1/6⟨112⟩, 2.24 Å long", "line": "⟨110⟩", "glide_plane": "{111}", "core": "Al core", "form": "glide set, with its core atoms paired along the line", "defect": "interstitial Be", "series": ["Interstitials at the 30° Shockley partial (Al core) in AlP, by defect", "Interstitial Be at the dislocations of AlP, by dislocation"], "definition": "The defect's energy in the perfect crystal less that at its best place found at the core, each over the same cell without it, so that a positive value means attraction. The defect is defined by the atoms added and removed, and may take any shape. The main value has the Fermi level 55% of the way up each method's own gap, which is about as near to the middle as the clean cores stay neutral in HSE06, and on each side the charge that HSE06 makes stable there, among those found. The cores' own bands keep their filling.", "cell": "A periodic cell of 576 atoms, 15.5 Å long along the line, has two straight dislocations of opposite sign, joined by a ribbon of intrinsic stacking fault. Each lies 19 Å from the nearest other, and the cell was strained to cancel its mean stress, except along the line. The two cores are chemically unlike, and can carry opposite charges, which shifts each one's electrostatic potential. One dislocation takes the defect.", "method": "Plane-wave PAW DFT in our DFT code, at 0 K, with no vibrations or spin–orbit coupling. Every run has a cutoff of 330 eV (the middle of its fade, and below the program's default for many elements) and Gaussian smearing of 0.01 eV. r²SCAN relaxed the structures, at its own lattice. The values in HSE06 and a dielectric-dependent r²SCAN hybrid (13.6% exact exchange, which is 1/ε∞ in r²SCAN) are single points on those. Each supercell's energy follows our DFT code's search for lower electronic states, magnetic ones included. The reference is a perfect supercell of 576 atoms with the same length along the line. Forces are under 0.02 eV/Å, at the k-point (¼, ¼, ¼). Charged cells have Kumagai and Oba's correction, with r²SCAN's static permittivity (a mean of 9.5), and the two cells are aligned by the potential at the atoms farthest from the cores. A charge counts only where our own test finds its carriers bound to the defect, and not spread through the cell or along a core. A carrier that only a hybrid's own relaxation would trap is missed.", "search": "At the core the learned potential PET-MAD made 96 relaxations, from unlike hollows and other places and from random leaps. At each charge of the main search another learned potential relaxed 76 starts. In 208 more in all, the interstitial had changed places with a near atom. DFT relaxed 19 structures: the lowest of those, and at other charges its own lowest. The perfect crystal was searched likewise, with 12 in DFT.", "known_errors": "This kind of calculation missed its small check against measurements. In Si, r²SCAN binds neutral O 44% and neutral B 90% more strongly than measured, and neutral Au 53% more weakly, though measurements average over sites. A weaker check of sites, mostly against images of nitride alloys, passed with 9 of 10: in eight cases in GaN, AlN and diamond (four from one experiment) r²SCAN puts the solute on the observed side of the core, as its size alone would, and in GaN it picks the dislocation that gathers more Al, but not the one that gathers more Mg. Binding energies in other hosts, and the charge levels, are unchecked. In 15 repeats, a cell with 1.8 times the atoms changed r²SCAN's binding by 0.025 eV (3%) on average, and by up to 0.08 eV (20%) for a charged dopant in GaAs. In 5, a longer line changed it by 0.016 eV (1%) on average. In 29 random cases, two searches from different seeds, one twice as wide and neither with exchanges of atoms, gave main values within 0.05 eV in 25. For a vacancy and an interstitial in SiC they differed by 0.6 and 0.7 eV (19 and 66%). In 6 cases the energy at some charge differed by over 0.1 eV, so the other charges and the levels are less sure. On 67 bindings in 14 semiconductors, r²SCAN in VASP differed by 0.024 eV (2%) on average, and at most by 0.18 eV (43%), for Cu in InP. That leaves out five in which VASP ended in another spin state, and those in which it gave no value. In 58 tests of r²SCAN, PBEsol and RPBE on small cells, these settings gave forces within 0.5% of those at 600 eV with the default cores.", "doubts": ["A charged defect's binding here includes the electrostatic potential of a charged line, which depends on the distance to the other core, and in a real crystal on its screening.", "Some of these results are doubtful; see the notes after them."], "charge": {"at_the_core": 2, "in_the_perfect_crystal": 2}, "binding_energy_eV": {"r²SCAN": 0.86, "HSE06": 0.87, "dielectric-dependent r²SCAN hybrid": 0.89}, "agreement": "All find attraction. They span 0.03 eV, or 3% of their mean size.", "by_charge": {"+3": {"r²SCAN at the core": "3 P + 4 Al at 2.17–2.69 Å, 1.0 μB, but not stable while the clean core is neutral, so the core itself may hold these carriers", "r²SCAN in the perfect crystal": "not calculated"}, "+2": {"r²SCAN at the core": "3 P + 4 Al at 2.17–2.69 Å, 0.0 μB", "r²SCAN in the perfect crystal": "4 P + 6 Al at 2.29–2.85 Å, 0.0 μB", "binding_eV": {"r²SCAN": 0.86, "HSE06": 0.87}}, "+1": {"r²SCAN at the core": "2 P + 4 Al at 2.09–2.54 Å, 1.0 μB", "r²SCAN in the perfect crystal": "3 P + 3 Al at 2.18–2.45 Å, 1.0 μB", "binding_eV": {"r²SCAN": 0.78, "HSE06": 0.75}}, "0": {"r²SCAN at the core": "2 P + 4 Al at 2.10–2.37 Å, 0.0 μB", "r²SCAN in the perfect crystal": "4 P + 1 Al at 2.07–2.42 Å, 0.0 μB", "binding_eV": {"r²SCAN": 0.84, "HSE06": 0.79}}, "−2": {"r²SCAN at the core": "changes the other dislocation's bonds, probably by passing carriers to it", "r²SCAN in the perfect crystal": "leaves electrons in a band"}}, "charge_levels": {"about": "Transitions between the charges that count, in eV above the perfect crystal's valence edge, so with no shallow, hydrogen-like ones. HSE06 has only the charges that r²SCAN makes stable, or nearly so, in or near its gap, at the core or in the crystal. The core's are given only within the window in which the clean core stays neutral, as judged by the clean array's bands and by opening a bond to trap two carriers. Here it's narrowed by a deeper trap, which separate runs found by relaxing a guest's charged form without the guest.", "r²SCAN": {"crystal's_gap": 1.92, "in_the_perfect_crystal": {"+2/+1": 1.61, "+1/0": 1.84}, "window": [1.04, 1.85], "at_the_core": {"+2/+1": 1.69, "+1/0": 1.78}, "binding_eV_with_the_Fermi_level_at_the_window's_ends": [0.86, 0.84]}, "HSE06": {"crystal's_gap": 2.28, "in_the_perfect_crystal": {"+2/+1": 1.93, "+1/0": 2.07}, "window": [1.26, 2.28], "at_the_core": {"+2/0": 2.04}, "binding_eV_with_the_Fermi_level_at_the_window's_ends": [0.87, 0.79]}}, "by_place": {"about": "r²SCAN's binding at each unlike place that it relaxed, with the charge +2 there and in the perfect crystal.", "columns": ["x from the core's middle (Å)", "y", "the clean site's volume (% over the crystal's)", "nearest atoms", "binding (eV)"], "rows": [[1.0, 2.3, 0.1, "3 P + 4 Al at 2.17–2.69 Å", 0.86], [-1.0, -1.0, 1.9, "3 P + 4 Al at 2.19–2.61 Å", 0.6], [-2.0, 1.9, 0.9, "4 P + 2 Al at 2.23–2.76 Å", 0.52], [-4.1, -1.2, -0.6, "4 P + 1 Al at 2.18–2.70 Å", 0.48], [-1.6, -7.6, 1.9, "4 P at 2.25–2.34 Å", 0.04]]}, "structures_in_r²SCAN": {"about": "Of the main states. Atoms are given in Å from the guest, with z along the line, and at the core y normal to {111}. The crystal's nearest neighbours are 2.37 Å apart. An interstitial's clean site is the six nearest atoms of the clean cell. A Löwdin charge depends on its basis, and suits only a comparison of the two places.", "clean_core": {"period_ang": 7.75, "in_7.75_ang_of_line": {"rings_of_3_4_5_or_7_atoms": {"5": 3}, "atoms_without_their_four_usual_neighbours": {"Al bonded to 1 Al and 3 P": 2}}, "shortest_and_longest_bonds_ang": {"Al–P": [2.32, 2.46], "Al–Al": [2.59, 2.59]}, "least_and_greatest_bond_angle_deg": [87, 127]}, "at_the_core": {"ang_from_the_core's_middle": 2.6, "side": "the extra half-plane's (compressed)", "clean_site's_Voronoi_volume_percent_over_the_crystal's": 0.1, "electron's_potential_energy_at_the_clean_site_over_the_far_atoms'_eV": 0.55, "nearest_atoms": "3 P + 4 Al at 2.17–2.69 Å", "host_atoms_that_moved_over_0.3_bonds": 0, "Lowdin_charge_e": 1.48, "moment_added_to_the_cell_muB": 0.0, "charge_correction_eV": 0.32, "atoms": ["Be 0.00 0.00 0.00", "P -0.96 0.56 -1.87", "P -0.88 0.52 1.96", "P 2.24 0.31 -0.12", "Al -0.90 -1.77 -1.39", "Al -0.87 -1.81 1.42", "Al -2.14 1.39 0.10", "Al 1.35 1.30 1.93", "Al 1.31 1.27 -2.10", "Al 2.22 -2.12 -0.34", "P 1.18 -2.88 1.65", "P 1.01 -2.80 -2.29", "P -2.05 3.69 0.09", "P -4.23 0.37 0.25"]}, "in_the_perfect_crystal": {"nearest_atoms": "4 P + 6 Al at 2.29–2.85 Å", "host_atoms_that_moved_over_0.3_bonds": 0, "Lowdin_charge_e": 1.5, "moment_added_to_the_cell_muB": 0.0, "charge_correction_eV": 0.32, "atoms": ["Be 0.00 0.00 0.00", "P 0.00 -2.29 0.00", "P 2.16 0.77 0.00", "P -1.08 0.76 1.87", "P -1.08 0.77 -1.87", "Al 2.32 -1.64 0.00", "Al -1.17 -1.64 2.01", "Al -1.16 -1.64 -2.01", "Al 1.16 1.65 2.01", "Al 1.16 1.64 -2.01", "Al -2.33 1.65 0.00"]}}, "notes_on_the_results": {"doubts": ["In HSE06 the clean cell would itself take up charge at that Fermi level, so the neutral line isn't the true reference there."]}, "run_times": ["r²SCAN relaxation of the host alone in the dipole's cell, with a search for lower electronic states, in our DFT code (576 atoms): 26 s on one H100.", "a search of a defect's sites and shapes, with the learned potential PET-MAD, 2 runs (576 atoms): 420 to 619 s each on 16 vCPUs (AMD EPYC 9755).", "r²SCAN relaxation of the defect in the dipole's cell, with a search for lower electronic states, in our DFT code, 19 runs (577 atoms): 27 to 69 s each on one H100.", "relaxations with a learned potential, and not DFT, 16 runs (577 atoms): 4 to 16 s each on one shared H100.", "HSE06 single point of the defect in the dipole's cell, with a search for lower electronic states, in our DFT code, 4 runs (577 atoms): 45 to 49 s each on one H100.", "HSE06 single point of the host alone in the dipole's cell, with a search for lower electronic states, in our DFT code (576 atoms): 45 s on one H100.", "r²SCAN relaxation of carriers that the clean core traps, in the dipole's cell, with a search for lower electronic states, in our DFT code, 2 runs (576 atoms): 24 to 43 s each on one H100.", "HSE06 single point of carriers that the clean core traps, in the dipole's cell, with a search for lower electronic states, in our DFT code (576 atoms): 45 s on one H100.", "dielectric-dependent r²SCAN hybrid single point of the defect in the dipole's cell, with a search for lower electronic states, in our DFT code (577 atoms): 67 s on one H100.", "dielectric-dependent r²SCAN hybrid single point of the host alone in the dipole's cell, with a search for lower electronic states, in our DFT code (576 atoms): 65 s on one H100.", "r²SCAN relaxation of the host alone in the perfect supercell, with a search for lower electronic states, in our DFT code (576 atoms): 24 s on one H100.", "r²SCAN relaxation of the defect in the perfect supercell, with a search for lower electronic states, in our DFT code, 12 runs (577 atoms): 25 to 89 s each on one H100.", "HSE06 single point of the defect in the perfect supercell, with a search for lower electronic states, in our DFT code, 3 runs (577 atoms): 46 to 50 s each on one H100.", "HSE06 single point of the host alone in the perfect supercell, with a search for lower electronic states, in our DFT code (576 atoms): 44 s on one H100.", "dielectric-dependent r²SCAN hybrid single point of the defect in the perfect supercell, with a search for lower electronic states, in our DFT code (577 atoms): 67 s on one H100.", "dielectric-dependent r²SCAN hybrid single point of the host alone in the perfect supercell, with a search for lower electronic states, in our DFT code (576 atoms): 68 s on one H100."]}